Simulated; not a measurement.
{"material": "amorphous Al₆₉La₃₁ oxide", "nominal_atomic_percent": {"Al": 27.6, "La": 12.4, "O": 60.0}, "how_its_cells_were_made": "The learned potential PET-MAD-S 1.6 cooled 6 melts of about 100 atoms (starting temperature 3400 to 3900 K) at 74 to 85 K/ps, with its pressure corrected to DFT's, to 45% of their starting temperature, and then to 300 K in a few ps. VASP, in r²SCAN+rVV10 without spin, then relaxed each glass's atoms and volume at 0 K. Springs kept the hot anions from pairing. So fast a quench leaves more disorder than a real glass has, and the composition may really crystallise or unmix.", "cell": "Number 4 of 6. One cell's values scatter about the glass's.", "atoms_in_the_cell": {"Al": 27, "La": 13, "O": 60}, "structure": {"method": "A learned potential's quench, last relaxed in r²SCAN+rVV10 by our DFT code.", "cubic_cell_side_angstrom": 10.985, "positions_angstrom": {"Al": [[0.53, 0.73, 6.14], [10.17, 0.7, 0.53], [7.72, 7.75, 3.45], [8.63, 5.45, 6.42], [10.59, 1.54, 3.62], [1.0, 3.11, 0.67], [1.84, 5.75, 9.4], [4.95, 0.01, 10.68], [5.27, 9.0, 1.54], [3.72, 0.43, 2.02], [0.84, 6.59, 1.18], [4.92, 3.49, 3.25], [0.5, 8.69, 10.26], [6.14, 5.71, 4.98], [9.59, 9.55, 7.91], [7.83, 0.66, 9.49], [3.8, 5.82, 1.05], [6.99, 6.15, 9.13], [4.44, 3.76, 6.6], [7.71, 2.93, 4.68], [5.04, 0.84, 8.14], [10.48, 7.46, 4.59], [9.02, 2.4, 7.23], [2.04, 2.66, 3.57], [3.51, 6.3, 6.74], [8.95, 10.05, 4.92], [2.06, 6.05, 3.76]], "La": [[6.53, 8.55, 7.03], [4.53, 3.19, 10.24], [6.83, 5.4, 1.28], [1.52, 0.68, 9.16], [2.03, 8.96, 6.75], [5.29, 0.75, 4.94], [8.23, 8.58, 10.75], [3.82, 8.1, 9.69], [9.93, 4.62, 2.82], [0.73, 4.2, 6.55], [0.57, 9.6, 2.69], [7.21, 0.5, 2.08], [9.47, 4.14, 9.93]], "O": [[8.09, 10.11, 8.7], [8.51, 0.34, 0.09], [10.72, 2.2, 10.82], [1.01, 1.93, 4.78], [3.8, 9.89, 0.7], [9.96, 0.51, 2.27], [0.42, 4.85, 0.84], [10.77, 2.07, 7.06], [2.93, 4.49, 7.04], [0.63, 4.6, 8.94], [2.36, 2.53, 10.76], [1.87, 4.35, 4.06], [8.85, 9.11, 6.39], [3.35, 5.45, 10.34], [3.64, 2.14, 3.02], [9.24, 8.58, 3.86], [6.95, 8.53, 2.11], [1.45, 7.1, 10.53], [10.78, 8.06, 0.96], [2.69, 6.74, 5.22], [8.52, 3.91, 1.14], [2.2, 0.32, 6.68], [4.58, 4.26, 1.45], [4.69, 2.49, 7.77], [10.05, 6.07, 5.56], [0.25, 10.44, 10.92], [8.27, 6.29, 10.39], [4.73, 3.05, 5.06], [4.9, 1.29, 0.9], [7.6, 4.66, 5.17], [7.47, 10.73, 4.28], [10.94, 10.53, 7.47], [5.02, 10.41, 2.87], [1.84, 9.31, 9.19], [0.38, 6.65, 3.22], [8.35, 6.26, 2.8], [6.23, 7.74, 9.29], [8.63, 2.05, 8.88], [5.49, 10.73, 6.91], [4.25, 7.96, 7.18], [5.45, 5.18, 3.5], [3.87, 0.12, 9.25], [2.47, 6.36, 2.04], [10.34, 0.15, 4.81], [2.14, 0.07, 2.67], [6.53, 2.51, 3.36], [10.1, 8.44, 9.18], [0.66, 8.68, 4.94], [7.68, 6.36, 7.53], [9.3, 4.14, 7.34], [2.3, 6.74, 8.04], [5.13, 5.44, 6.41], [6.75, 7.36, 4.87], [9.33, 2.72, 4.01], [0.7, 2.59, 2.36], [6.22, 9.88, 0.21], [6.25, 4.74, 9.82], [4.81, 7.29, 0.98], [6.12, 1.02, 9.55], [7.71, 1.99, 6.13]]}}, "density": {"method": "The volume that VASP's r²SCAN+rVV10 gave after the learned potential's quench.", "known_error": "It was 4% from the measured density (root mean square) in 45 oxide glasses and dense films.", "g_per_cm3": 4.38}, "thermal_conductivity": {"method": "Calculated by the harmonic theory of Allen and Feldman, in r²SCAN+rVV10 without spin, by our plane-wave PAW DFT code. That relaxed the cell's atoms again at its volume, to 0.003 eV/Å, and found its force constants by perturbation theory, at 500 eV and Γ. They were interpolated to 4×4×4 wavevectors, with the long-ranged forces of the Born charges. A mode's diffusivity sums its couplings to the others by the heat flux, and we gave that sum's delta function a Gaussian's standard deviation of 1.2 meV, which is four spacings of the lower half of the modes. The modes have Bose–Einstein statistics, and the structure is frozen at every temperature. Anharmonicity, the long free paths of sound waves, any electrons' heat and a film's interfaces are left out.", "known_error": "It usually reads low, and it failed its check on films. For about 55 bulk oxide glasses at room temperature, it gave a median 0.8 of the measured value, and 0.65 to 1.1 for eight in ten. About a quarter of those were measured as diffusivities, which we multiplied by our own heat capacities. For 19 oxide and nitride films the median was 0.8 too, but that range was 0.5 to 1.6, and it predicted the changes between one laboratory's films no better than assuming none. In–Zn and In–Ga–Zn oxides read 0.45 to 0.75, and no oxide of Hf or Zr could be checked. Other temperatures are nearly unchecked, and the cold values can be much lower still, as Si₃N₄'s was at 100 K.", "at_300_k_w_per_m_k": 0.896, "along_x_y_and_z_at_300_k_w_per_m_k": [0.808, 0.94, 0.942], "by_temperature_w_per_m_k": {"100 K": 0.392, "150 K": 0.581, "200 K": 0.722, "250 K": 0.823, "300 K": 0.896, "400 K": 0.99, "500 K": 1.04, "600 K": 1.07}}, "dielectric_response": {"method": "Perturbation theory in r²SCAN+rVV10 by our DFT code, on a shifted 2×2×2 mesh, with the ions' part from the harmonic modes at Γ. One soft mode can dominate that part in a cell.", "known_error": "These weren't themselves checked against measurements. In 356 oxide cells both constants were a median 2% above those of a method in VASP, whose static constant erred by about 25% against measured oxides. That one was 1.6 to 1.8 times too high for five of nine films with much La or Zr, and only 0.4 to 0.6 of the four highest measured constants, those of Nb₂O₅, SrTa₂O₆, LaLuO₃ and a bismuth borate.", "electronic_dielectric_constant": 3.28, "static_dielectric_constant": 13.2, "mean_born_charges_e": {"Al": 2.7, "La": 3.93, "O": -2.07}}, "run_times": ["r²SCAN+rVV10 relaxation, perturbation theory with a field and Allen–Feldman sums in our DFT code (100 atoms): 485 s on 16 vCPUs (AMD EPYC)."]}